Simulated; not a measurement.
{"material": "amorphous Hf₈₀Zr₁₃Y₇ oxide", "family": "amorphous high-κ oxides", "design": {"base": "Hf", "second": "Zr", "second_percent": 13, "third": "Y", "third_percent": 7, "fourth": null, "fourth_percent": 0, "nitrogen": 0}, "nominal_atomic_percent": {"Hf": 26.98, "O": 66.27, "Y": 2.36, "Zr": 4.38}, "method": "One cell of this glass, which learned potentials quenched from the melt and DFT then relaxed. One cell's values scatter about the glass's. Springs kept the hot anions from pairing. So fast a quench leaves more disorder than a real glass has, and the composition may really crystallise or unmix. VASP then calculated the cells in r²SCAN+rVV10 at one k-point, without spin. A cell counts as relaxed if no force is over 0.15 eV/Å. A learned potential proposes how the ions follow a strain or a field, and directions in which it slides are pinned. That can leave one cell's modulus a fifth too high. The moduli are Voigt's averages, an upper bound. Neighbours are counted within 1.32 times the cation's usual distance to its three nearest anions, and their means are over the cations. The mean bond length averages each kind of bond's median. The formation energy is from the elements' crystals and molecules, whose runs had their own cutoff and k-meshes, with no correction. The electrons' responses are plain r²SCAN's. The spectrum is of independent electrons on a finer mesh, with the empty bands raised by HSE06's shift. Tauc's line is fitted where α is 30,000 to 200,000 per cm, and no gap is given where it ends well below the cells' lowest transitions. The index is at 633 nm, from ε∞ in a finite field, with that spectrum's dispersion.", "check_against_measurements": {"summary": "Against measurements on dense films and bulk glasses of oxides and oxynitrides, this method's mean error, and its root-mean-square error in a change, were: density 1% low and 5% (45 cases); Young's modulus 18% low and 21% (29 cases); index 1% high and 3% (34 cases); dielectric constant κ 3% low and 37% (76 cases); Tauc gap 13% low and 23% (31 cases, and 1 with no value). Over amorphous materials of all sorts, they were 1% high and 2% for 50 bond lengths, and 1% high and 13% for 53 coordination numbers. No formation energy or thermal conductivity was compared.", "properties": {"density": {"bar": "met", "least_change_taken_as_resolved": "12%"}, "Young's modulus": {"bar": "missed, with an error in a change of 21% (23% among films), against a bar of 11% and 64% for predicting no change", "least_change_taken_as_resolved": "26%"}, "refractive index": {"bar": "missed, with an error in a change of 4.1% among films, against a bar of 3.5% and 19% for predicting no change", "least_change_taken_as_resolved": "7%"}, "dielectric constant κ": {"bar": "missed, with an error in a change of 37% (45% among films), against a bar of 15% and 90% for predicting no change", "least_change_taken_as_resolved": "57%"}, "Tauc gap": {"bar": "missed, with an error in a change of 23%, against a bar of 9% and 39% for predicting no change", "least_change_taken_as_resolved": "26%"}, "mean bond length": {"bar": "missed, with an error in a change of 2.7% among films, against a bar of 2% and 22% for predicting no change", "least_change_taken_as_resolved": "4%"}, "mean coordination number": {"bar": "missed, with an error in a change of 13% (15% among films), against a bar of 10% and 69% for predicting no change", "least_change_taken_as_resolved": "17%"}}}, "atoms_in_the_cell": {"Hf": 27, "O": 67, "Y": 2, "Zr": 5}, "density_g_per_cm3": 8.729, "youngs_modulus_gpa": 168.765, "mean_coordination": 6.529, "mean_bond_length_angstrom": 2.128, "formation_energy_ev_per_atom": -3.743, "bulk_modulus_gpa": 149.012, "shear_modulus_gpa": 64.353, "failures": [], "structure_from_the_learned_potential": {"cubic_cell_side_angstrom": 10.756, "positions_angstrom": {"Hf": [[10.558, 1.328, 7.156], [0.866, 6.959, 5.726], [4.956, 0.186, 9.532], [5.159, 7.929, 9.098], [0.114, 3.25, 0.757], [2.676, 8.641, 2.97], [2.007, 8.466, 10.448], [2.876, 0.861, 1.762], [7.471, 10.517, 7.276], [2.577, 2.444, 9.313], [7.256, 10.323, 0.982], [5.612, 6.288, 2.774], [10.007, 8.583, 7.917], [0.762, 5.73, 2.728], [7.954, 7.517, 5.489], [7.671, 1.488, 3.975], [2.873, 9.887, 7.059], [10.64, 5.437, 9.114], [6.874, 5.149, 8.278], [2.05, 4.083, 6.03], [4.684, 2.062, 6.675], [2.878, 5.432, 0.1], [7.835, 2.037, 9.424], [3.513, 3.77, 3.173], [9.496, 4.568, 6.161], [5.28, 9.884, 4.351], [6.279, 4.279, 5.157]], "O": [[9.773, 6.691, 2.058], [9.773, 6.973, 6.619], [8.62, 1.84, 7.568], [4.7, 8.084, 2.94], [5.746, 3.85, 7.091], [10.25, 5.589, 4.601], [8.025, 8.42, 1.298], [3.867, 7.153, 10.391], [6.016, 8.19, 5.293], [3.651, 10.532, 3.303], [4.722, 5.668, 4.589], [1.973, 4.821, 4.096], [8.94, 4.599, 8.186], [7.972, 8.528, 7.303], [9.601, 7.2, 9.423], [2.005, 2.11, 3.243], [2.782, 9.619, 1.173], [7.687, 2.555, 2.279], [5.792, 9.633, 8.115], [9.218, 10.64, 1.638], [5.442, 6.465, 7.624], [6.554, 10.718, 2.868], [0.56, 5.1, 7.162], [0.75, 1.457, 8.84], [5.779, 4.074, 3.181], [3.341, 9.581, 9.325], [9.695, 4.93, 0.113], [1.461, 6.573, 9.718], [6.888, 3.756, 9.763], [4.238, 5.211, 1.716], [9.577, 1.086, 4.477], [6.116, 2.207, 5.117], [7.285, 6.173, 3.957], [7.587, 5.542, 6.322], [1.057, 7.54, 3.82], [7.055, 10.63, 5.381], [2.057, 7.028, 1.585], [3.717, 3.154, 5.14], [3.533, 0.95, 8.066], [9.056, 8.576, 4.295], [1.87, 4.345, 1.542], [3.045, 3.27, 7.542], [9.459, 2.133, 10.589], [0.263, 9.021, 0.776], [4.252, 2.295, 2.041], [8.449, 10.632, 9.727], [6.855, 6.715, 9.657], [4.366, 0.123, 5.915], [2.595, 6.041, 6.236], [0.557, 9.538, 9.22], [7.03, 5.558, 1.36], [6.161, 1.321, 8.149], [0.932, 10.02, 3.192], [8.254, 3.547, 4.82], [3.257, 8.688, 5.112], [9.592, 10.354, 7.081], [1.034, 1.38, 0.809], [10.426, 3.888, 2.547], [3.879, 3.873, 10.124], [1.396, 0.442, 6.089], [5.78, 9.41, 10.673], [6.395, 1.258, 0.029], [0.25, 2.951, 5.928], [1.2, 3.954, 9.85], [3.661, 8.118, 7.584], [1.046, 8.584, 6.843], [3.552, 1.229, 10.604]], "Y": [[5.833, 3.386, 0.979], [8.455, 4.605, 2.84]], "Zr": [[8.391, 6.714, 0.303], [0.754, 0.915, 4.232], [9.889, 8.801, 2.495], [10.393, 0.072, 10.615], [4.345, 7.126, 5.996]]}}, "structure_relaxed_by_dft": {"cubic_cell_side_angstrom": 10.747, "positions_angstrom": {"Hf": [[10.543, 1.324, 7.139], [0.85, 6.943, 5.72], [4.963, 0.184, 9.524], [5.165, 7.921, 9.088], [0.105, 3.251, 0.754], [2.677, 8.633, 2.966], [2.014, 8.457, 10.439], [2.871, 0.857, 1.766], [7.473, 10.508, 7.286], [2.568, 2.417, 9.319], [7.246, 10.312, 0.992], [5.604, 6.281, 2.764], [10.003, 8.577, 7.913], [0.756, 5.728, 2.728], [7.94, 7.502, 5.491], [7.66, 1.488, 3.988], [2.867, 9.878, 7.061], [10.637, 5.424, 9.104], [6.865, 5.146, 8.262], [2.058, 4.085, 6.037], [4.683, 2.06, 6.67], [2.876, 5.425, 0.097], [7.829, 2.043, 9.407], [3.495, 3.767, 3.169], [9.482, 4.547, 6.151], [5.276, 9.883, 4.358], [6.259, 4.282, 5.146]], "O": [[9.762, 6.68, 2.056], [9.756, 6.971, 6.615], [8.614, 1.853, 7.548], [4.695, 8.077, 2.952], [5.749, 3.838, 7.091], [10.216, 5.59, 4.597], [8.023, 8.413, 1.303], [3.867, 7.142, 10.378], [6.014, 8.19, 5.291], [3.656, 10.529, 3.301], [4.709, 5.669, 4.58], [1.957, 4.823, 4.103], [8.937, 4.592, 8.177], [7.965, 8.519, 7.299], [9.598, 7.188, 9.414], [1.995, 2.122, 3.231], [2.785, 9.608, 1.172], [7.676, 2.543, 2.279], [5.791, 9.622, 8.104], [9.212, 10.634, 1.626], [5.443, 6.462, 7.604], [6.553, 10.701, 2.866], [0.555, 5.111, 7.141], [0.74, 1.45, 8.826], [5.777, 4.08, 3.173], [3.354, 9.568, 9.319], [9.686, 4.923, 0.112], [1.46, 6.563, 9.715], [6.885, 3.761, 9.752], [4.214, 5.206, 1.722], [9.569, 1.086, 4.502], [6.093, 2.204, 5.1], [7.263, 6.158, 3.962], [7.58, 5.536, 6.314], [1.044, 7.55, 3.81], [7.054, 10.634, 5.383], [2.064, 7.023, 1.59], [3.721, 3.166, 5.137], [3.536, 0.946, 8.071], [9.047, 8.561, 4.288], [1.846, 4.352, 1.532], [3.034, 3.251, 7.545], [9.447, 2.124, 10.577], [0.264, 9.008, 0.767], [4.245, 2.297, 2.046], [8.445, 10.62, 9.672], [6.852, 6.71, 9.644], [4.367, 0.118, 5.924], [2.591, 6.041, 6.233], [0.577, 9.532, 9.205], [7.014, 5.554, 1.354], [6.161, 1.322, 8.142], [0.944, 10.035, 3.17], [8.232, 3.529, 4.818], [3.255, 8.694, 5.107], [9.588, 10.339, 7.062], [1.049, 1.391, 0.784], [10.413, 3.888, 2.55], [3.87, 3.851, 10.122], [1.404, 0.437, 6.093], [5.783, 9.396, 10.662], [6.403, 1.253, 0.029], [0.261, 2.951, 5.927], [1.192, 3.94, 9.831], [3.651, 8.104, 7.581], [1.051, 8.562, 6.842], [3.56, 1.211, 10.606]], "Y": [[5.829, 3.377, 0.98], [8.441, 4.598, 2.838]], "Zr": [[8.39, 6.707, 0.301], [0.754, 0.924, 4.235], [9.892, 8.793, 2.492], [10.38, 0.079, 10.597], [4.335, 7.127, 5.99]]}}, "run_times": ["melt and quench on the learned potential PET-MAD-S 1.6 (with VASP's single points, to correct its pressure), 6 runs (98 to 101 atoms): 5,396 to 7,397 s each on 4 vCPUs (AMD EPYC).", "r²SCAN+rVV10 relaxation in VASP, 6 runs (98 to 101 atoms): 224 to 477 s each on 16 vCPUs (AMD EPYC, Intel Xeon).", "r²SCAN response to a field in VASP, 4 runs (98 to 101 atoms): 1,582 to 1,911 s each on 16 vCPUs (AMD EPYC).", "r²SCAN+rVV10 force constants in VASP, 4 runs (98 to 101 atoms): 345 to 768 s each on 16 vCPUs (AMD EPYC, Intel Xeon).", "r²SCAN+rVV10 elastic constants in VASP, 6 runs (98 to 101 atoms): 541 to 1,653 s each on 16 vCPUs (AMD EPYC, Intel Xeon).", "HSE06 levels in VASP, 4 runs (98 to 101 atoms): 178 to 426 s each on 16 vCPUs (AMD EPYC).", "r²SCAN optical spectrum in VASP, 4 runs (98 to 101 atoms): 562 to 994 s each on 16 vCPUs (AMD EPYC)."]}